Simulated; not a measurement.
{"formula": "Sr3Cu2Fe2O5Se2", "space_group": "I4/mmm", "property": "relaxed structure and formation energy", "method": {"name": "r²SCAN", "program": "dft", "known_error": "On oxides and halides in our tests, it missed measured formation enthalpies by 0.07 eV per atom and volumes by 1% on average. Its competing phases and elements may have used any of our builds. Put on one zero, their energies agreed within 0.13 meV per atom in nine of ten, but about one magnetic run in fifty ended in another state."}, "notes": ["A learned potential took the relaxation's first steps, and DFT finished it. No distortion of lower symmetry was looked for, except any that an order of spins or orbitals brings, so the crystal may be unstable against one.", "The hull is built from a list of measured and predicted phases of these elements, in the same method. Most of those were relaxed by a learned potential and then loosely by DFT, which in a few left the potential's cell as it was.", "In our tests the cohesive energies of 22 transition metals missed by 0.4 eV per atom on average, and a compound carries its elements' errors in proportion.", "A label such as Sr1 counts that element's sites, in the structure's order.", "Our list of phases has no other structure of this formula, so none was compared.", "r²SCAN binds monovalent Cu in oxides too weakly against divalent Cu and the metal, by about 0.1 eV for each Cu atom in our test against measurement. So it makes Cu₂O unstable against CuO and Cu, though the real one is stable.", "Its gap is called direct or indirect in the zone of the magnetic cell, which is twice as large as the crystal's primitive cell and folds its bands.", "r²SCAN can choose the wrong magnetic order, or give one to a crystal that really has none."], "caution": "Some of these results are doubtful; see the notes after them.", "values": {"formation_energy_eV_per_atom": -1.927, "energy_above_hull_meV_per_atom": 0, "cohesive_energy_eV_per_atom": 4.91, "band_gap_eV": 0.6, "gap_is_direct": false, "least_direct_gap_eV": 0.61, "density_g_per_cm3": 5.82, "volume_Å3_per_atom": 15.07, "magnetic_order": "antiferromagnetic", "kind_of_order_is_decided_in_this_method": true, "net_moment_μB_per_formula_unit": 0.0, "dimensions_of_bonding": 3, "is_polar": false, "nearest_neighbours_Å": {"Fe–O": 1.87, "Cu–Se": 2.5, "Sr–O": 2.53}, "neighbours": {"Sr1": "12 O (4 at 2.79 and 8 at 2.90 Å) [SrO₁₂ cuboctahedron]", "Sr2": "4 O at 2.53 Å and 4 Se at 3.19 Å [SrO₄Se₄ square antiprism]", "Cu": "4 Se at 2.50 Å and 4 Cu at 2.79 Å [CuSe₄ tetrahedron, angles 104 to 112°]", "Fe": "5 O (1 at 1.87 and 4 at 1.99 Å), 8 Sr (4 at 3.34 and 4 at 3.36 Å) and 1 Se at 3.39 Å", "O1": "2 Fe at 1.87 Å (180° apart) and 4 Sr at 2.79 Å", "O2": "2 Fe at 1.99 Å (165° apart) and 4 Sr (2 at 2.53 and 2 at 2.90 Å)", "Se": "4 Cu at 2.50 Å, 4 Sr at 3.19 Å and 1 Fe at 3.39 Å"}, "shortest_distances_of_other_pairs_Å": {"Sr–Cu": 3.65, "Sr–Sr": 3.71, "Fe–Fe": 3.74}, "lowest_mixture_of_other_formulas": [{"formula": "Sr2CuFeO3Se", "space_group": "P4/nmm", "share_of_atoms": 0.571, "formation_energy_eV_per_atom": -2.081, "structure_is_from": "our own calculations"}, {"formula": "SrFe2O4", "space_group": "Cmc2_1", "share_of_atoms": 0.25, "formation_energy_eV_per_atom": -2.164, "structure_is_by_analogy": true}, {"formula": "Cu3Se2", "space_group": "P-42_1m", "share_of_atoms": 0.089, "formation_energy_eV_per_atom": -0.191, "structure_is_from": "the Materials Project"}, {"formula": "SrSe", "space_group": "Fm-3m", "share_of_atoms": 0.071, "formation_energy_eV_per_atom": -2.376, "structure_is_from": "the Materials Project"}, {"formula": "Cu", "share_of_atoms": 0.018}], "energy_above_that_mixture_meV_per_atom": -10}, "structure": {"cell": {"a": 3.943, "c": 27.14}, "sites": [["Sr", "2a", 0, 0, 0], ["Sr", "4e", 0, 0, 0.1367], ["Cu", "4d", 0, 0.5, 0.25], ["Fe", "4e", 0, 0, 0.4311], ["O", "2b", 0, 0, 0.5], ["O", "8g", 0, 0.5, 0.0783], ["Se", "4e", 0, 0, 0.3064]], "relaxed_in": "r²SCAN", "before_relaxation": {"source": "a calculated one from the Materials Project", "space_group": "I4/mmm", "cell": {"a": 4.009, "c": 27.154}, "sites": [["Sr", "2a", 0, 0, 0], ["Sr", "4e", 0, 0, 0.1375], ["Cu", "4d", 0, 0.5, 0.25], ["Fe", "4e", 0, 0, 0.4299], ["O", "2b", 0, 0, 0.5], ["O", "8g", 0, 0.5, 0.0794], ["Se", "4e", 0, 0, 0.3063]]}}, "notes_on_the_results": {"notes": ["Through its 12 O, Sr1 shares faces with 6 Sr and 8 Fe, and corners with 12 Sr. Through its 4 O and 4 Se, Sr2 shares faces with 5 Sr and 4 Fe, edges with 4 Cu, and corners with 8 Sr and 8 Cu. Through its 4 Se, Cu shares edges with 4 Sr and 4 Cu, and corners with 8 Sr, 4 Cu (Cu–Se–Cu 104°) and 4 Fe. Through its 5 O and 1 Se, Fe shares faces with 8 Sr, and corners with 4 Cu and 5 Fe (Fe–O–Fe 165 to 180°).", "The formation energy is relative to fcc Sr (ferromagnetic in r²SCAN, unlike the real metal; the moments lower that metal by about 8 meV per Sr atom), fcc Cu, ferromagnetic bcc Fe, O₂ molecules and trigonal Se.", "The relaxed crystal is itself among the listed phases, one from the Materials Project, and the Materials Project or the COD lists a sample in its space group.", "Without a U, the gap in r²SCAN of a compound with moments on an open d shell can be several times too narrow."]}, "run_times": {"relaxation_and_ground_state": ["r²SCAN single point, 4 runs (14 atoms, spin-polarised): from 29 s (49 k-points) to 45 s (128 k-points, light settings) on 4 vCPUs (AMD EPYC), summing to 2.5 min.", "r²SCAN single point, 2 runs (spin-polarised): 32 s (14 atoms, 484 k-points) and 47 s (28 atoms, 100 k-points, light settings) on 16 vCPUs (AMD EPYC).", "r²SCAN relaxation (14 atoms, 200 k-points, spin-polarised, 7 steps): 92 s on 16 vCPUs (AMD EPYC).", "r²SCAN single point, 5 runs (14 atoms, light settings): from 14 s (200 k-points) to 48 s (128 k-points, spin-polarised) on 4 vCPUs (AMD EPYC), summing to 2.8 min.", "r²SCAN single point, 6 runs (28 atoms, 100 k-points, spin-polarised): from 19 s to 34 s (both of those: light settings) on 16 vCPUs (AMD EPYC), summing to 2.8 min.", "r²SCAN relaxation (28 atoms, 60 k-points, spin-polarised, 6 steps): 37 s on 16 vCPUs (AMD EPYC).", "r²SCAN single point with band energies, 2 runs (28 atoms, 100 k-points, spin-polarised): 36 s (bands at 23 k-points) and 1.9 min (bands at 78 k-points) on 16 vCPUs.", "Together these used 2.7 vCPU-hours."]}}